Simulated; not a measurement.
{"formula": "SrAg2S2", "space_group": "P-3m1", "property": "band gap under pressure", "method": {"name": "r²SCAN, from cells of slightly less and more volume with the shape and atoms relaxed, at 0 K", "program": "our DFT code", "known_error": "In our tests of r²SCAN on nine mostly stiff crystals without moments, the gap's dE/d ln V was on average 1.0 eV from the measured one and its dE/dP 7 meV per GPa, though a soft crystal's error per GPa can be many times that."}, "notes": ["The remaining notes are on the crystal's structure and ground state.", "r²SCAN puts Cu's and Ag's filled d levels too high, so such a compound's gap is typically 0.6 to 1.1 eV too narrow, and can close."], "values": {"gap_slope_with_pressure_meV_per_GPa": 23.4, "gap_slope_with_log_volume_eV": -1.42, "least_direct_gap_slope_with_log_volume_eV": -1.42, "hydrostatic_bulk_modulus_GPa": 60.7}, "structure": {"cell": {"a": 4.282, "c": 7.02}, "sites": [["Ag", "2d", "1/3", "2/3", 0.379], ["Sr", "1a", 0, 0, 0], ["S", "2d", "1/3", "2/3", 0.7603]], "relaxed_in": "r²SCAN", "starting_structure": "a calculated one from the Alexandria database"}, "ground_state": {"method": "r²SCAN", "program": "our DFT code", "energy_above_hull_meV_per_atom": 2, "band_gap_eV": 1.26, "magnetic_order": "none"}, "repeats": [{"of": "a calculation under pressure", "report": ["This is VASP's calculation of the response to pressure, in r²SCAN, after the crystal was relaxed again.", "Under pressure: with 2% less and more volume (steps of 0.02 in ln V), and the shape and atoms relaxed, the pressure changes by +1.27 and −1.15 GPa, which is a bulk modulus of 60.6 GPa.", "The r²SCAN gap changes by +30 meV when squeezed and by −28 meV when stretched, so dE/d ln V is −1.44 eV and dE/dP is 23.7 meV per GPa.", "The gap stays direct, so the least direct gap has the same slope.", "To allow for noise, this repeat takes a kink 1.5 times as large as a first run would. It may leave a strained cell's shape less fully relaxed, and doesn't refine its search for the band edges."], "run_times": {"this_calculation": ["The learned potential PET-OMat, finite-difference Hessian to precondition DFT's relaxation, 4 runs (5 atoms): 8 to 10 s each on 4 vCPUs (AMD EPYC), summing to 35 s."]}}], "notes_on_the_results": {"notes": ["With 2% less and more volume (steps of 0.02 in ln V), and the shape and atoms relaxed, the pressure changes by +1.27 and −1.16 GPa, which is a bulk modulus of 60.7 GPa. Each 1% of volume changes a by 0.33% and c by 0.34%.", "The r²SCAN gap changes by +29 meV when squeezed and by −28 meV when stretched, so dE/d ln V is −1.42 eV and dE/dP is 23.4 meV per GPa.", "The gap stays direct, so the least direct gap has nearly the same slope."]}, "run_times": {"this_property": ["Our DFT code, r²SCAN relaxation in a fixed cell, 5 runs (5 atoms, 450 k-points): from 10 s (1 step) to 15 s (4 steps) on 4 vCPUs (AMD EPYC), summing to 59 s.", "Our DFT code, r²SCAN single point with band energies, 3 runs (5 atoms, 108 k-points, bands at 46 k-points): 8 s each on 4 vCPUs (AMD EPYC), summing to 24 s.", "Together these used 5.5 vCPU-minutes."]}}